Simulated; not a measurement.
{"formula": "LiGaUBr6", "space_group": "P-31c", "property": "magnetic ground state among collinear orders", "method": {"name": "r²SCAN+U (U = 1 eV on uranium)", "program": "dft", "known_error": "On oxides and halides of Ce and uranium we have tested it on only two measured magnets, which are too few to give its error."}, "notes": ["The moments are spins alone, and a site's is that within a sphere whose radius is about 0.4 of its atom's shortest bond.", "The values with spin–orbit coupling rest on a further run, with no atom moved and the spins started along c. All the others leave it out. A small change in an actinide's spin doesn't show that the coupling matters little.", "The moments on uranium are the spins alone, without the orbital moment, which opposes the spin and is usually as large or larger. The real moments on uranium, and their order, may be quite different, or they may vanish.", "In our tests on UO₂, CeO₂ and CeF₃, the gap in r²SCAN+U was about 1 to 3 eV too narrow (against the measured gaps in Chen and Kaltsoyannis, J. Phys. Chem. C 126, 11426, 2022; Lukens et al., Chemical Science, 2023; and Itoh et al., Journal of Luminescence, 2009)."], "caution": "Some of these results are doubtful; see the notes after them.", "structure": {"cell": {"a": 7.103, "c": 13.54}, "sites": [["Li", "2c", "1/3", "2/3", 0.25], ["Ga", "2b", 0, 0, 0], ["U", "2d", "2/3", "1/3", 0.25], ["Br", "12i", -0.0029, 0.3562, 0.6328]], "relaxed_in": "r²SCAN+U (U = 1 eV on uranium)", "starting_structure": "a calculated one from the Alexandria database"}, "values": {"magnetic_order": "ferromagnetic", "kind_of_order_is_decided_in_this_method": false, "net_moment_μB_per_formula_unit": 2.0, "magnetisation_T": 0.079, "site_moments_μB": {"U": 1.94}, "with_spin_orbit": {"sizes_of_spin_moments_μB": {"U": 1.83}, "net_spin_moment_μB_per_formula_unit": 1.9}, "without_it_on_the_same_k_points": {"sizes_of_spin_moments_μB": {"U": 1.94}, "net_spin_moment_μB_per_formula_unit": 2.0}, "list_of_orders": [{"order": "spins opposed in none of the U–U pairs at 7.09 Å and all at 7.88 Å", "energy_meV_per_magnetic_atom": 0.0}, {"order": "spins opposed in none of the U–U pairs at 7.09 Å and half at 7.88 Å", "energy_meV_per_magnetic_atom": 0.0}, {"order": "parallel spins", "energy_meV_per_magnetic_atom": 0}, {"order": "spins opposed in half of the U–U pairs at 7.09 Å and none at 7.88 Å", "energy_meV_per_magnetic_atom": 0.0}, {"order": "spins opposed in all of the U–U pairs at 7.09 Å and all at 7.88 Å", "energy_meV_per_magnetic_atom": 0.1}]}, "ground_state": {"method": "r²SCAN+U", "program": "dft", "energy_above_hull_meV_per_atom": 99}, "notes_on_the_results": {"notes": ["By their coarse meshes of k-points, the list's energies can be several meV off.", "The magnetic order is undecided, since the lowest states are too close to rank with confidence. One of them has opposed spins and no net moment, and the values are for another. The spins lie 7.1 Å or more apart and hardly couple, so they would be paramagnetic at all but the lowest temperatures.", "This is the lowest state found from ten collinear starts. The list's distances and energies, per U, are from rougher runs with fewer k-points, on the structure relaxed from parallel spins. With the full k-points, and relaxed only where that promised a gain, the best other state lies within 0.1 meV per U of it. The list leaves out further states, from +0.1 up.", "An order of the f orbitals strains the crystal by up to 0.5% and shifts atoms by up to 0.08 Å, which is averaged out in the structure that is given. Before that averaging, U has 6 Br (2 at 2.78, 2 at 2.79 and 2 at 2.82 Å).", "The electrons with a U may settle in several states, and this is the lowest that a search found in this cell. The orbitals with a U have less symmetry than the starting structure, and the atoms were free to follow."]}}